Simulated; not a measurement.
{"formula": "RbLaW2O8", "space_group": "C2/m", "property": "Seebeck coefficient against doping and temperature", "of": {"carriers": "holes"}, "method": {"name": "Boltzmann equation at a constant relaxation time, on HSE06's bands with spin–orbit coupling, as our own script fitted them to its levels and r²SCAN's", "program": "The DFT code and BoltzTraP2 26.3.1", "known_error": "In our only tests with gaps over 1 eV in r²SCAN, on three oxides and TiCoSb, whose gaps reach 2.2 eV, it fell short of all 14 measured coefficients, typically by a third."}, "notes": ["BoltzTraP2 interpolated the bands from 49 k-points that symmetry leaves distinct, and misses further points near the edges by about 2 meV.", "Each mass is that of one parabolic band with as many holes and the same conductivity or Seebeck coefficient.", "The values without an axis are for grains of all orientations side by side. In so low a symmetry the axes are the conductivity's principal ones, which are found anew at each doping and temperature.", "While one sign of carrier conducts, the coefficient depends on how the relaxation time changes with energy, and not on its length. The second set of values has scattering in proportion to the density of states, which in doped crystals missed measurements by more, nearly always falling short, and sometimes had the wrong sign.", "Doping only moves the Fermi level in the static crystal's bands, which is crude at 10²¹ per cm³. Phonon drag and polarons are left out, and whether the crystal can be so doped or so heated isn't calculated.", "The remaining notes are on the crystal's structure and ground state.", "In a wide-gap oxide of Ti, V, Nb, Ta, Mo or W, the gap in r²SCAN is typically 0 to 15% below the measured edge of absorption, by our tests."], "caution": "Some of these results are doubtful; see the notes after them.", "structure": {"cell": {"a": 10.39, "b": 10.941, "c": 7.682, "beta": 126.03}, "sites": [["Rb", "4i", 0.1853, 0, 0.5322], ["La", "4g", 0, 0.1973, 0], ["W", "4h", 0, 0.3369, 0.5], ["W", "4i", 0.3024, 0, 0.0672], ["O", "4i", 0.0836, 0, 0.9084], ["O", "4i", 0.4859, 0, 0.6547], ["O", "8j", 0.0438, 0.2389, 0.3571], ["O", "8j", 0.1667, 0.3745, 0.0519], ["O", "8j", 0.2154, 0.3743, 0.7307]], "relaxed_in": "r²SCAN", "starting_structure": "a measured one from the Crystallography Open Database"}, "values": {"net_doping_per_cm3": [1e+18, 1e+19, 1e+20, 1e+21], "seebeck_coefficient_microvolt_per_K": {"300 K": [698, 500, 302, 105], "600 K": [756, 557, 359, 160], "900 K": [799, 601, 403, 206]}, "seebeck_coefficient_with_scattering_by_density_of_states_microvolt_per_K": {"300 K": [654, 456, 259, 72], "600 K": [724, 526, 328, 130], "900 K": [770, 571, 373, 176]}, "seebeck_coefficient_by_axis_microvolt_per_K": {"best conducting": {"300 K": [706, 507, 309, 109], "600 K": [752, 554, 355, 153], "900 K": [788, 590, 392, 192]}, "second": {"300 K": [686, 487, 289, 93], "600 K": [753, 554, 356, 161], "900 K": [806, 608, 410, 216]}, "third": {"300 K": [685, 487, 290, 110], "600 K": [787, 589, 392, 206], "900 K": [848, 650, 453, 261]}}, "conductivity_over_relaxation_time_1e18_per_ohm_m_s": {"300 K": [0.0054, 0.054, 0.53, 4.1], "600 K": [0.0029, 0.029, 0.28, 2.3], "900 K": [0.0018, 0.018, 0.18, 1.6]}, "conductivity_over_relaxation_time_by_axis_1e18_per_ohm_m_s": {"best conducting": {"300 K": [0.011, 0.11, 1.0, 8.4], "600 K": [0.0057, 0.056, 0.55, 4.6], "900 K": [0.0034, 0.034, 0.34, 2.9]}, "second": {"300 K": [0.0044, 0.044, 0.42, 3.0], "600 K": [0.0022, 0.022, 0.21, 1.7], "900 K": [0.0014, 0.014, 0.13, 1.2]}, "third": {"300 K": [0.0014, 0.013, 0.13, 0.89], "600 K": [0.00076, 0.0076, 0.075, 0.65], "900 K": [0.00058, 0.0058, 0.058, 0.54]}}, "fermi_level_below_the_valence_band_top_eV": {"300 K": [-0.16, -0.1, -0.04, 0.04], "600 K": [-0.38, -0.26, -0.14, -0.01], "900 K": [-0.61, -0.44, -0.26, -0.07]}, "conductivity_mass_in_electron_masses": {"300 K": [5.2, 5.2, 5.3, 6.8], "600 K": [9.9, 9.9, 10, 12], "900 K": [16, 16, 16, 18]}, "seebeck_mass_in_electron_masses": {"300 K": [4.9, 4.9, 4.8, 3.8], "600 K": [3.8, 3.8, 3.8, 3.4], "900 K": [3.6, 3.6, 3.5, 3.4]}, "highest_power_factor_over_relaxation_time_1e10_W_per_m_K2_s": {"300 K": 6.6, "600 K": 6.3, "900 K": 6.6}, "doping_at_that_power_factor_per_cm3": {"300 K": 4e+20, "600 K": 7e+20, "900 K": 1e+21}, "seebeck_coefficient_at_that_power_factor_microvolt_per_K": {"300 K": 190, "600 K": 196, "900 K": 206}, "gap_of_these_bands_eV": 5.16}, "ground_state": {"method": "r²SCAN", "program": "dft", "energy_above_hull_meV_per_atom": 0, "magnetic_order": "none"}, "notes_on_the_results": {"notes": ["The holes are so heavy that they may hop rather than move in bands, which the calculation assumes.", "The bands are r²SCAN's, corrected by a fit to HSE06's own levels at 36 k-points. Near the edges the fit misses a point that is left out of it by about 5 meV, on average.", "The bands have a gap of 5.16 eV, against a gap of 4.04 eV in r²SCAN with spin–orbit coupling. HSE06 places f bands only roughly, so these results would be unreliable if the narrow f bands of La lay near a band edge, which this calculation doesn't tell.", "Within 0.3 eV of their top, the valence bands have maxima at a point near k = (0, 0.63, 0) (2 valleys), at the zone-boundary point k = (0, 1, 0) (one valley, 0.14 eV lower), at the zone-boundary point k = (1, 0, −0.5) (one valley, 0.20 eV lower), at the zone-boundary point k = (0, 0, 0.5) (one valley, 0.22 eV lower) and further off at other points. Here k is in the reciprocal axes of the conventional cell. Valleys with a barrier of under 15 meV between them count as one.", "The highest power factor is sought among the dopings of 10¹⁷ to 10²¹ per cm³ that give the coefficient the carriers' own sign, and leave the Fermi level within 0.5 eV of the gap. At 900 K it is still rising at one of those limits."]}, "run_times": {"this_property": ["r²SCAN+SOC single point with band energies, 3 runs (24 atoms, 3×3×3 k-mesh): from 14 s (bands at 6 k-points) to 87 s (bands at 37 k-points) on 16 vCPUs, summing to 2.5 min.", "Gaussian-process model of a hybrid's correction to the bands, 3 runs: 1 to 2 s each on 4 vCPUs (AMD EPYC), summing to 4 s.", "HSE06+SOC single point with band energies, 3 runs (24 atoms, 12 k-points, light settings): from 2.6 min (bands at 9 k-points) to 3.5 min (bands at 12 k-points) on 32 vCPUs (Intel Xeon), summing to 9.3 min.", "BoltzTraP2, band interpolation and Boltzmann transport (24 atoms, 27 bands, 49 irreducible k-points): 8 s on 4 vCPUs (AMD EPYC).", "BoltzTraP2, band interpolation and search for valleys (24 atoms, 27 bands, 49 irreducible k-points): 3 s on 4 vCPUs (AMD EPYC).", "Together these used 5.6 vCPU-hours."]}}